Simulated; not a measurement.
{"material": "amorphous Al₀.₆In₀.₄O₁.₂₉N₀.₁₄ on 4H-SiC", "family": "amorphous insulators on GaN and silicon carbide", "design": {"channel": "4H-SiC", "host": "Al", "guest": "In", "share": 0.4, "nitrogen": 0.1}, "what": "one periodic stack of amorphous Al₀.₆In₀.₄O₁.₂₉N₀.₁₄ and 4H-SiC(0001), with two interfaces", "formula": "Al29In19C120H24N8O72Si120", "method": "Quenched from the melt with the learned potential PET-MAD, and partly relaxed in r²SCAN with the channel's inner planes held. The barriers use this stack's line-up, HSE06 edges for the channel, and dielectric-dependent PBE0 edges for the vibrating glass. The channel is two mirrored halves, whose backs are capped with hydrogen and face each other across a gap.", "check_against_measurements": {"summary": "Barriers for holes were compared with 18 photoemission values from three groups, mostly of simple oxides on GaN. A change of insulator within one group's values was 0.63 eV off, against 1.03 eV for predicting no change, but among the metal oxides alone it was hardly better than predicting no change. Barriers for electrons failed the same check (1.6 eV off, no better than no change), and oxynitrides, the interface's own dipole and the other properties are unchecked.", "properties": {"barrier for holes": {"bar": "missed, with an error in a change of 0.63 eV, where 0.5 was allowed and predicting no change gives 1.03", "least_change_taken_as_resolved": "0.65 eV"}}, "failed": {"barrier for electrons": "an error in a change of 1.63 eV, against a bar of 0.50 and 1.60 for predicting no change"}}, "known_limit": "Against 12 measured cases on GaN and SiC, ten of this method's conduction edges were within about 0.8 eV, as often high as low. MgO's was about 3 eV too low, and that of an oxide of Al and Ti 1.5 eV too high. So a change in the barrier for electrons between insulators was no better than predicting none.", "caveats": ["By our own rule, a cell is partly crystallised if its cations' strongest Bragg peak is over half a perfect crystal's. Glassy ones have 0.15 to 0.4 of it, and some lie between.", "The hybrid's gaps of these glasses can miss those of real films by about 2 eV either way. Silica's is 9.9 eV against a measured 8.9 (Afanas'ev and Stesmans, 2000), and MgO's barriers on GaN are 2.3 eV for holes and 0.1 for electrons, against a measured 1.2 and 2.8 (Supardan and colleagues, 2019)."], "against_photoemission": "This very pair wasn't compared. In the check's Al₂O₃ on 4H-SiC, the insulator's conduction edge over the channel's valence edge is 0.82 eV below one group's measured value, and the barrier for holes is 0.71 eV above one group's measured value. Nitrogen moves the valence edge, and this design may miss by another amount.", "quench_ps": 13.8, "partly_crystallised": false, "strongest_bragg_peak_of_the_cations": 0.217, "barriers_ev": {"electrons": -1.043, "holes": 1.811}, "r2scan_gap_at_one_k_point_ev": 1.436, "largest_force_left_ev_angstrom": 0.121, "structure_from_learned_potential": {"lattice_angstrom": [[9.228, 5.328, 0.0], [-9.228, 5.328, 0.0], [0.0, 0.0, 45.699]], "sites_fractional": [["Si", 0.9983, 0.5026, 0.6], ["Si", 0.1658, 0.8353, 0.5995], ["Si", 0.9972, 0.0016, 0.5997], ["Si", 0.1627, 0.334, 0.5991], ["Si", 0.3312, 0.6651, 0.5974], ["Si", 0.3315, 0.1724, 0.6009], ["Si", 0.493, 0.5005, 0.6009], ["Si", 0.6616, 0.8357, 0.5997], ["Si", 0.4953, 0.0051, 0.5981], ["Si", 0.6708, 0.3349, 0.5989], ["Si", 0.8318, 0.6653, 0.6007], ["Si", 0.8288, 0.1652, 0.6], ["C", 0.1649, 0.6677, 0.5859], ["C", 0.3284, 0.0045, 0.5859], ["C", 0.1647, 0.1678, 0.5861], ["C", 0.3303, 0.4981, 0.5848], ["C", 0.4966, 0.836, 0.5853], ["C", 0.5006, 0.3362, 0.5874], ["C", 0.663, 0.6665, 0.5877], ["C", 0.8304, 0.9997, 0.5861], ["C", 0.6659, 0.1677, 0.585], ["C", 0.8335, 0.502, 0.5855], ["C", 0.9974, 0.8339, 0.5866], ["C", 0.9963, 0.3342, 0.5866], ["Si", 0.166, 0.6668, 0.5445], ["Si", 0.3321, 0.0012, 0.5446], ["Si", 0.1665, 0.1665, 0.5447], ["Si", 0.3329, 0.4993, 0.5441], ["Si", 0.4998, 0.834, 0.5443], ["Si", 0.4999, 0.3338, 0.5451], ["Si", 0.6659, 0.6664, 0.5453], ["Si", 0.8328, 0.9999, 0.5447], ["Si", 0.667, 0.1669, 0.5442], ["Si", 0.8334, 0.5004, 0.5445], ["Si", 0.9994, 0.8334, 0.5449], ["Si", 0.9992, 0.3337, 0.5449], ["C", 0.1667, 0.5, 0.5309], ["C", 0.3333, 0.8333, 0.5309], ["C", 0.1667, 1.0, 0.5309], ["C", 0.3333, 0.3333, 0.5309], ["C", 0.5, 0.6667, 0.5309], ["C", 0.5, 0.1667, 0.5309], ["C", 0.6667, 0.5, 0.5309], ["C", 0.8333, 0.8333, 0.5309], ["C", 0.6667, 1.0, 0.5309], ["C", 0.8333, 0.3333, 0.5309], ["C", 0.0, 0.6667, 0.5309], ["C", 0.0, 0.1667, 0.5309], ["Si", 0.1667, 0.5, 0.4895], ["Si", 0.3333, 0.8333, 0.4895], ["Si", 0.1667, 1.0, 0.4895], ["Si", 0.3333, 0.3333, 0.4895], ["Si", 0.5, 0.6667, 0.4895], ["Si", 0.5, 0.1667, 0.4895], ["Si", 0.6667, 0.5, 0.4895], ["Si", 0.8333, 0.8333, 0.4895], ["Si", 0.6667, 1.0, 0.4895], ["Si", 0.8333, 0.3333, 0.4895], ["Si", 0.0, 0.6667, 0.4895], ["Si", 0.0, 0.1667, 0.4895], ["C", 0.1667, 0.6667, 0.4757], ["C", 0.3333, 0.0, 0.4757], ["C", 0.1667, 0.1667, 0.4757], ["C", 0.3333, 0.5, 0.4757], ["C", 0.5, 0.8333, 0.4757], ["C", 0.5, 0.3333, 0.4757], ["C", 0.6667, 0.6667, 0.4757], ["C", 0.8333, 0.0, 0.4757], ["C", 0.6667, 0.1667, 0.4757], ["C", 0.8333, 0.5, 0.4757], ["C", 0.0, 0.8333, 0.4757], ["C", 0.0, 0.3333, 0.4757], ["Si", 0.1667, 0.6667, 0.4344], ["Si", 0.3333, 0.0, 0.4344], ["Si", 0.1667, 0.1667, 0.4344], ["Si", 0.3333, 0.5, 0.4344], ["Si", 0.5, 0.8333, 0.4344], ["Si", 0.5, 0.3333, 0.4344], ["Si", 0.6667, 0.6667, 0.4344], ["Si", 0.8333, 0.0, 0.4344], ["Si", 0.6667, 0.1667, 0.4344], ["Si", 0.8333, 0.5, 0.4344], ["Si", 0.0, 0.8333, 0.4344], ["Si", 0.0, 0.3333, 0.4344], ["C", 1.0, 0.5, 0.4207], ["C", 0.1667, 0.8333, 0.4207], ["C", 0.0, 0.0, 0.4207], ["C", 0.1667, 0.3333, 0.4207], ["C", 0.3333, 0.6667, 0.4207], ["C", 0.3333, 0.1667, 0.4207], ["C", 0.5, 0.5, 0.4207], ["C", 0.6667, 0.8333, 0.4207], ["C", 0.5, 1.0, 0.4207], ["C", 0.6667, 0.3333, 0.4207], ["C", 0.8333, 0.6667, 0.4207], ["C", 0.8333, 0.1667, 0.4207], ["Si", 1.0, 0.5, 0.3793], ["Si", 0.1667, 0.8333, 0.3793], ["Si", 0.0, 0.0, 0.3793], ["Si", 0.1667, 0.3333, 0.3793], ["Si", 0.3333, 0.6667, 0.3793], ["Si", 0.3333, 0.1667, 0.3793], ["Si", 0.5, 0.5, 0.3793], ["Si", 0.6667, 0.8333, 0.3793], ["Si", 0.5, 1.0, 0.3793], ["Si", 0.6667, 0.3333, 0.3793], ["Si", 0.8333, 0.6667, 0.3793], ["Si", 0.8333, 0.1667, 0.3793], ["C", 0.1667, 0.6667, 0.3655], ["C", 0.3333, 0.0, 0.3655], ["C", 0.1667, 0.1667, 0.3655], ["C", 0.3333, 0.5, 0.3655], ["C", 0.5, 0.8333, 0.3655], ["C", 0.5, 0.3333, 0.3655], ["C", 0.6667, 0.6667, 0.3655], ["C", 0.8333, 0.0, 0.3655], ["C", 0.6667, 0.1667, 0.3655], ["C", 0.8333, 0.5, 0.3655], ["C", 0.0, 0.8333, 0.3655], ["C", 0.0, 0.3333, 0.3655], ["H", 0.1667, 0.6667, 0.3421], ["H", 0.3333, 0.0, 0.3421], ["H", 0.1667, 0.1667, 0.3421], ["H", 0.3333, 0.5, 0.3421], ["H", 0.5, 0.8333, 0.3421], ["H", 0.5, 0.3333, 0.3421], ["H", 0.6667, 0.6667, 0.3421], ["H", 0.8333, 0.0, 0.3421], ["H", 0.6667, 0.1667, 0.3421], ["H", 0.8333, 0.5, 0.3421], ["H", 0.0, 0.8333, 0.3421], ["H", 0.0, 0.3333, 0.3421], ["Si", 0.9977, 0.4964, 0.9989], ["Si", 0.1646, 0.8297, 0.9984], ["Si", 0.0067, 0.9996, 0.0003], ["Si", 0.1661, 0.3362, 0.9989], ["Si", 0.3351, 0.6692, 0.9983], ["Si", 0.3367, 0.1713, 0.9989], ["Si", 0.5053, 0.5034, 0.9982], ["Si", 0.6781, 0.8367, 0.9982], ["Si", 0.5039, 0.0023, 0.0067], ["Si", 0.6679, 0.3387, 0.9996], ["Si", 0.8374, 0.6693, 0.0004], ["Si", 0.8417, 0.1668, 0.9978], ["C", 0.1674, 0.6661, 0.0127], ["C", 0.3339, 0.9999, 0.0124], ["C", 0.17, 0.1694, 0.0131], ["C", 0.3365, 0.5025, 0.0126], ["C", 0.5067, 0.8356, 0.0124], ["C", 0.5018, 0.3353, 0.0139], ["C", 0.6699, 0.6691, 0.0134], ["C", 0.8381, 0.0004, 0.0137], ["C", 0.6714, 0.1705, 0.0124], ["C", 0.8343, 0.5015, 0.0137], ["C", 0.0036, 0.8335, 0.0146], ["C", 0.0009, 0.3338, 0.0142], ["Si", 0.1661, 0.6657, 0.0542], ["Si", 0.3325, 0.9999, 0.0552], ["Si", 0.1671, 0.1678, 0.0546], ["Si", 0.3334, 0.5, 0.0542], ["Si", 0.5014, 0.8328, 0.0552], ["Si", 0.5001, 0.3344, 0.0548], ["Si", 0.6674, 0.6671, 0.0547], ["Si", 0.8345, 0.0001, 0.0547], ["Si", 0.6684, 0.1681, 0.0552], ["Si", 0.8335, 0.5005, 0.0549], ["Si", 0.0003, 0.8329, 0.0552], ["Si", 0.0005, 0.3334, 0.0547], ["C", 0.1667, 0.5, 0.0688], ["C", 0.3333, 0.8333, 0.0688], ["C", 0.1667, 1.0, 0.0688], ["C", 0.3333, 0.3333, 0.0688], ["C", 0.5, 0.6667, 0.0688], ["C", 0.5, 0.1667, 0.0688], ["C", 0.6667, 0.5, 0.0688], ["C", 0.8333, 0.8333, 0.0688], ["C", 0.6667, 1.0, 0.0688], ["C", 0.8333, 0.3333, 0.0688], ["C", 0.0, 0.6667, 0.0688], ["C", 0.0, 0.1667, 0.0688], ["Si", 0.1667, 0.5, 0.1102], ["Si", 0.3333, 0.8333, 0.1102], ["Si", 0.1667, 1.0, 0.1102], ["Si", 0.3333, 0.3333, 0.1102], ["Si", 0.5, 0.6667, 0.1102], ["Si", 0.5, 0.1667, 0.1102], ["Si", 0.6667, 0.5, 0.1102], ["Si", 0.8333, 0.8333, 0.1102], ["Si", 0.6667, 1.0, 0.1102], ["Si", 0.8333, 0.3333, 0.1102], ["Si", 0.0, 0.6667, 0.1102], ["Si", 0.0, 0.1667, 0.1102], ["C", 0.1667, 0.6667, 0.124], ["C", 0.3333, 0.0, 0.124], ["C", 0.1667, 0.1667, 0.124], ["C", 0.3333, 0.5, 0.124], ["C", 0.5, 0.8333, 0.124], ["C", 0.5, 0.3333, 0.124], ["C", 0.6667, 0.6667, 0.124], ["C", 0.8333, 0.0, 0.124], ["C", 0.6667, 0.1667, 0.124], ["C", 0.8333, 0.5, 0.124], ["C", 0.0, 0.8333, 0.124], ["C", 0.0, 0.3333, 0.124], ["Si", 0.1667, 0.6667, 0.1653], ["Si", 0.3333, 0.0, 0.1653], ["Si", 0.1667, 0.1667, 0.1653], ["Si", 0.3333, 0.5, 0.1653], ["Si", 0.5, 0.8333, 0.1653], ["Si", 0.5, 0.3333, 0.1653], ["Si", 0.6667, 0.6667, 0.1653], ["Si", 0.8333, 0.0, 0.1653], ["Si", 0.6667, 0.1667, 0.1653], ["Si", 0.8333, 0.5, 0.1653], ["Si", 0.0, 0.8333, 0.1653], ["Si", 0.0, 0.3333, 0.1653], ["C", 1.0, 0.5, 0.1789], ["C", 0.1667, 0.8333, 0.1789], ["C", 0.0, 0.0, 0.1789], ["C", 0.1667, 0.3333, 0.1789], ["C", 0.3333, 0.6667, 0.1789], ["C", 0.3333, 0.1667, 0.1789], ["C", 0.5, 0.5, 0.1789], ["C", 0.6667, 0.8333, 0.1789], ["C", 0.5, 1.0, 0.1789], ["C", 0.6667, 0.3333, 0.1789], ["C", 0.8333, 0.6667, 0.1789], ["C", 0.8333, 0.1667, 0.1789], ["Si", 1.0, 0.5, 0.2204], ["Si", 0.1667, 0.8333, 0.2204], ["Si", 0.0, 0.0, 0.2204], ["Si", 0.1667, 0.3333, 0.2204], ["Si", 0.3333, 0.6667, 0.2204], ["Si", 0.3333, 0.1667, 0.2204], ["Si", 0.5, 0.5, 0.2204], ["Si", 0.6667, 0.8333, 0.2204], ["Si", 0.5, 1.0, 0.2204], ["Si", 0.6667, 0.3333, 0.2204], ["Si", 0.8333, 0.6667, 0.2204], ["Si", 0.8333, 0.1667, 0.2204], ["C", 0.1667, 0.6667, 0.2342], ["C", 0.3333, 0.0, 0.2342], ["C", 0.1667, 0.1667, 0.2342], ["C", 0.3333, 0.5, 0.2342], ["C", 0.5, 0.8333, 0.2342], ["C", 0.5, 0.3333, 0.2342], ["C", 0.6667, 0.6667, 0.2342], ["C", 0.8333, 0.0, 0.2342], ["C", 0.6667, 0.1667, 0.2342], ["C", 0.8333, 0.5, 0.2342], ["C", 0.0, 0.8333, 0.2342], ["C", 0.0, 0.3333, 0.2342], ["H", 0.1667, 0.6667, 0.2576], ["H", 0.3333, 0.0, 0.2576], ["H", 0.1667, 0.1667, 0.2576], ["H", 0.3333, 0.5, 0.2576], ["H", 0.5, 0.8333, 0.2576], ["H", 0.5, 0.3333, 0.2576], ["H", 0.6667, 0.6667, 0.2576], ["H", 0.8333, 0.0, 0.2576], ["H", 0.6667, 0.1667, 0.2576], ["H", 0.8333, 0.5, 0.2576], ["H", 0.0, 0.8333, 0.2576], ["H", 0.0, 0.3333, 0.2576], ["In", 0.7346, 0.8623, 0.7145], ["O", 0.4272, 0.3654, 0.6905], ["In", 0.3284, 0.9177, 0.8254], ["O", 0.9758, 0.0402, 0.797], ["In", 0.3595, 0.7128, 0.7206], ["O", 0.7996, 0.0052, 0.752], ["O", 0.4795, 0.1831, 0.8031], ["O", 0.873, 0.8386, 0.9196], ["O", 0.5052, 0.6157, 0.7911], ["O", 0.0192, 0.5181, 0.8651], ["O", 0.1418, 0.4795, 0.9175], ["O", 0.9972, 0.0051, 0.6358], ["Al", 0.6453, 0.6406, 0.8219], ["O", 0.5566, 0.6761, 0.9122], ["O", 0.9381, 0.9323, 0.6945], ["Al", 0.1395, 0.6205, 0.8974], ["In", 0.5858, 0.5241, 0.8815], ["Al", 0.8747, 0.0101, 0.9455], ["O", 0.4653, 0.5014, 0.6377], ["Al", 0.4698, 0.3225, 0.9427], ["O", 0.7054, 0.4514, 0.6833], ["O", 0.3231, 0.6882, 0.8801], ["O", 0.7729, 0.6756, 0.8538], ["O", 0.6245, 0.4686, 0.8109], ["O", 0.7593, 0.1822, 0.7984], ["Al", 0.9924, 0.341, 0.9425], ["O", 0.8193, 0.1535, 0.6357], ["Al", 0.0021, 0.8041, 0.9419], ["O", 0.1676, 0.2603, 0.6876], ["O", 0.656, 0.3414, 0.9639], ["O", 0.647, 0.5513, 0.7376], ["N", 0.5136, 0.9076, 0.8151], ["Al", 0.5277, 0.2021, 0.8783], ["Al", 0.3856, 0.0444, 0.7248], ["O", 0.149, 0.8292, 0.9634], ["O", 0.7735, 0.0519, 0.6918], ["Al", 0.0613, 0.5885, 0.8285], ["N", 0.5457, 0.7568, 0.74], ["O", 0.9746, 0.4749, 0.964], ["O", 0.5356, 0.0493, 0.7522], ["Al", 0.9713, 0.1433, 0.7658], ["O", 0.6397, 0.8309, 0.6355], ["O", 0.3851, 0.1989, 0.7457], ["O", 0.3397, 0.2042, 0.6375], ["Al", 0.8812, 0.338, 0.8752], ["O", 0.2007, 0.3656, 0.8604], ["N", 0.5316, 0.1051, 0.6956], ["Al", 0.8998, 0.3447, 0.7805], ["O", 0.9375, 0.2908, 0.7422], ["O", 0.3482, 0.6875, 0.9634], ["O", 0.4337, 0.7794, 0.6774], ["Al", 0.3068, 0.5528, 0.853], ["O", 0.1578, 0.3477, 0.9631], ["Al", 0.0108, 0.4446, 0.7175], ["O", 0.6854, 0.935, 0.877], ["O", 0.008, 0.9845, 0.9644], ["Al", 0.5022, 0.6789, 0.6556], ["O", 0.3332, 0.6505, 0.6329], ["In", 0.9935, 0.8354, 0.6605], ["In", 0.178, 0.2172, 0.8942], ["Al", 0.5294, 0.7597, 0.8807], ["O", 0.0619, 0.7344, 0.9075], ["O", 0.7026, 0.2693, 0.8626], ["O", 0.9976, 0.512, 0.6365], ["O", 0.2218, 0.5774, 0.821], ["In", 0.2762, 0.453, 0.7906], ["In", 0.3439, 0.5253, 0.9386], ["Al", 0.3208, 0.1563, 0.7818], ["O", 0.7059, 0.8403, 0.962], ["O", 0.3639, 0.3555, 0.9148], ["O", 0.1089, 0.1489, 0.7424], ["O", 0.692, 0.3393, 0.6346], ["Al", 0.4687, 0.322, 0.8237], ["O", 0.6135, 0.6715, 0.6846], ["Al", 0.691, 0.6739, 0.9398], ["In", 0.6, 0.9943, 0.6642], ["In", 0.7736, 0.5347, 0.7743], ["O", 0.3445, 0.178, 0.9637], ["O", 0.181, 0.5482, 0.7], ["O", 0.8632, 0.3487, 0.9133], ["In", 0.5993, 0.8953, 0.7763], ["O", 0.271, 0.8439, 0.7281], ["O", 0.1627, 0.329, 0.6349], ["Al", 0.0719, 0.9933, 0.7223], ["O", 0.486, 0.0257, 0.6329], ["Al", 0.2825, 0.2678, 0.7216], ["O", 0.7924, 0.7239, 0.7928], ["O", 0.7304, 0.3328, 0.7601], ["Al", 0.6071, 0.517, 0.6997], ["N", 0.5208, 0.5084, 0.9607], ["O", 0.4693, 0.3134, 0.8617], ["O", 0.0111, 0.8386, 0.7445], ["Al", 0.3002, 0.332, 0.6585], ["O", 0.1657, 0.8308, 0.6354], ["O", 0.0464, 0.309, 0.79], ["In", 0.9661, 0.8056, 0.875], ["O", 0.9622, 0.1339, 0.914], ["O", 0.8914, 0.3608, 0.6876], ["Al", 0.8773, 0.0446, 0.8809], ["Al", 0.7346, 0.3854, 0.9288], ["O", 0.9353, 0.5031, 0.8003], ["O", 0.2373, 0.0542, 0.7047], ["Al", 0.0781, 0.7381, 0.7262], ["In", 0.1931, 0.6759, 0.662], ["O", 0.8962, 0.1925, 0.8582], ["In", 0.5165, 0.24, 0.666], ["N", 0.8553, 0.161, 0.9615], ["N", 0.0364, 0.0306, 0.8659], ["O", 0.5531, 0.2562, 0.915], ["In", 0.6635, 0.0722, 0.8418], ["O", 0.4359, 0.0308, 0.8631], ["O", 0.9924, 0.5655, 0.7409], ["O", 0.8433, 0.6789, 0.9641], ["O", 0.0976, 0.7714, 0.8322], ["O", 0.037, 0.7037, 0.6875], ["Al", 0.5167, 0.5836, 0.7539], ["Al", 0.8404, 0.4561, 0.6608], ["In", 0.9691, 0.1572, 0.6667], ["In", 0.0085, 0.8655, 0.7945], ["O", 0.2278, 0.9705, 0.7896], ["O", 0.8397, 0.6562, 0.6364], ["N", 0.5045, 0.624, 0.8511], ["In", 0.7249, 0.1929, 0.7207], ["Al", 0.608, 0.1756, 0.7811], ["O", 0.3391, 0.4414, 0.7437], ["In", 0.0878, 0.1888, 0.8301], ["O", 0.7182, 0.5374, 0.9165], ["N", 0.2948, 0.2773, 0.8063]]}, "structure_after_r2scan": {"lattice_angstrom": [[9.228, 5.328, 0.0], [-9.228, 5.328, 0.0], [0.0, 0.0, 45.699]], "sites_fractional": [["Si", 0.9982, 0.5005, 0.5999], ["Si", 0.1664, 0.8332, 0.5997], ["Si", 0.9982, 0.9995, 0.6005], ["Si", 0.1636, 0.3322, 0.5996], ["Si", 0.3329, 0.6636, 0.5977], ["Si", 0.3313, 0.1694, 0.6004], ["Si", 0.4935, 0.4977, 0.6006], ["Si", 0.6631, 0.8327, 0.5995], ["Si", 0.496, 0.003, 0.5984], ["Si", 0.6707, 0.333, 0.599], ["Si", 0.8316, 0.6648, 0.6008], ["Si", 0.8289, 0.163, 0.6], ["C", 0.1658, 0.6659, 0.5862], ["C", 0.3293, 0.0021, 0.586], ["C", 0.1646, 0.1661, 0.5863], ["C", 0.3305, 0.4963, 0.585], ["C", 0.498, 0.8348, 0.5855], ["C", 0.5009, 0.3341, 0.5873], ["C", 0.6629, 0.6642, 0.5873], ["C", 0.8315, 0.9981, 0.5863], ["C", 0.6659, 0.1659, 0.5851], ["C", 0.8334, 0.5006, 0.5857], ["C", 0.9985, 0.8329, 0.5867], ["C", 0.997, 0.3324, 0.5869], ["Si", 0.1662, 0.6663, 0.5446], ["Si", 0.3321, 0.0006, 0.5446], ["Si", 0.1663, 0.1661, 0.5448], ["Si", 0.3329, 0.4989, 0.5442], ["Si", 0.4999, 0.8339, 0.5444], ["Si", 0.5002, 0.3337, 0.545], ["Si", 0.6658, 0.6658, 0.5451], ["Si", 0.833, 0.9995, 0.5448], ["Si", 0.6669, 0.1665, 0.5443], ["Si", 0.8335, 0.5001, 0.5446], ["Si", 0.9997, 0.8334, 0.545], ["Si", 0.9993, 0.3331, 0.5449], ["C", 0.1667, 0.5, 0.5309], ["C", 0.3333, 0.8333, 0.5309], ["C", 0.1667, 1.0, 0.5309], ["C", 0.3333, 0.3333, 0.5309], ["C", 0.5, 0.6667, 0.5309], ["C", 0.5, 0.1667, 0.5309], ["C", 0.6667, 0.5, 0.5309], ["C", 0.8333, 0.8333, 0.5309], ["C", 0.6667, 1.0, 0.5309], ["C", 0.8333, 0.3333, 0.5309], ["C", 0.0, 0.6667, 0.5309], ["C", 0.0, 0.1667, 0.5309], ["Si", 0.1667, 0.5, 0.4895], ["Si", 0.3333, 0.8333, 0.4895], ["Si", 0.1667, 1.0, 0.4895], ["Si", 0.3333, 0.3333, 0.4895], ["Si", 0.5, 0.6667, 0.4895], ["Si", 0.5, 0.1667, 0.4895], ["Si", 0.6667, 0.5, 0.4895], ["Si", 0.8333, 0.8333, 0.4895], ["Si", 0.6667, 1.0, 0.4895], ["Si", 0.8333, 0.3333, 0.4895], ["Si", 0.0, 0.6667, 0.4895], ["Si", 0.0, 0.1667, 0.4895], ["C", 0.1667, 0.6667, 0.4757], ["C", 0.3333, 0.0, 0.4757], ["C", 0.1667, 0.1667, 0.4757], ["C", 0.3333, 0.5, 0.4757], ["C", 0.5, 0.8333, 0.4757], ["C", 0.5, 0.3333, 0.4757], ["C", 0.6667, 0.6667, 0.4757], ["C", 0.8333, 0.0, 0.4757], ["C", 0.6667, 0.1667, 0.4757], ["C", 0.8333, 0.5, 0.4757], ["C", 0.0, 0.8333, 0.4757], ["C", 0.0, 0.3333, 0.4757], ["Si", 0.1667, 0.6667, 0.4344], ["Si", 0.3333, 0.0, 0.4344], ["Si", 0.1667, 0.1667, 0.4344], ["Si", 0.3333, 0.5, 0.4344], ["Si", 0.5, 0.8333, 0.4344], ["Si", 0.5, 0.3333, 0.4344], ["Si", 0.6667, 0.6667, 0.4344], ["Si", 0.8333, 0.0, 0.4344], ["Si", 0.6667, 0.1667, 0.4344], ["Si", 0.8333, 0.5, 0.4344], ["Si", 0.0, 0.8333, 0.4344], ["Si", 0.0, 0.3333, 0.4344], ["C", 1.0, 0.5, 0.4207], ["C", 0.1667, 0.8333, 0.4207], ["C", 0.0, 0.0, 0.4207], ["C", 0.1667, 0.3333, 0.4207], ["C", 0.3333, 0.6667, 0.4207], ["C", 0.3333, 0.1667, 0.4207], ["C", 0.5, 0.5, 0.4207], ["C", 0.6667, 0.8333, 0.4207], ["C", 0.5, 1.0, 0.4207], ["C", 0.6667, 0.3333, 0.4207], ["C", 0.8333, 0.6667, 0.4207], ["C", 0.8333, 0.1667, 0.4207], ["Si", 1.0, 0.5, 0.3793], ["Si", 0.1667, 0.8333, 0.3793], ["Si", 0.0, 0.0, 0.3793], ["Si", 0.1667, 0.3333, 0.3793], ["Si", 0.3333, 0.6667, 0.3793], ["Si", 0.3333, 0.1667, 0.3793], ["Si", 0.5, 0.5, 0.3793], ["Si", 0.6667, 0.8333, 0.3793], ["Si", 0.5, 1.0, 0.3793], ["Si", 0.6667, 0.3333, 0.3793], ["Si", 0.8333, 0.6667, 0.3793], ["Si", 0.8333, 0.1667, 0.3793], ["C", 0.1667, 0.6667, 0.3655], ["C", 0.3333, 0.0, 0.3655], ["C", 0.1667, 0.1667, 0.3655], ["C", 0.3333, 0.5, 0.3655], ["C", 0.5, 0.8333, 0.3655], ["C", 0.5, 0.3333, 0.3655], ["C", 0.6667, 0.6667, 0.3655], ["C", 0.8333, 0.0, 0.3655], ["C", 0.6667, 0.1667, 0.3655], ["C", 0.8333, 0.5, 0.3655], ["C", 0.0, 0.8333, 0.3655], ["C", 0.0, 0.3333, 0.3655], ["H", 0.1667, 0.6667, 0.3421], ["H", 0.3333, 0.0, 0.3421], ["H", 0.1667, 0.1667, 0.3421], ["H", 0.3333, 0.5, 0.3421], ["H", 0.5, 0.8333, 0.3421], ["H", 0.5, 0.3333, 0.3421], ["H", 0.6667, 0.6667, 0.3421], ["H", 0.8333, 0.0, 0.3421], ["H", 0.6667, 0.1667, 0.3421], ["H", 0.8333, 0.5, 0.3421], ["H", 0.0, 0.8333, 0.3421], ["H", 0.0, 0.3333, 0.3421], ["Si", 0.9983, 0.4973, 0.9996], ["Si", 0.1623, 0.8287, 0.9984], ["Si", 0.005, 0.9997, 0.0005], ["Si", 0.1656, 0.3342, 0.9999], ["Si", 0.3335, 0.6669, 0.9982], ["Si", 0.3351, 0.1694, 0.9994], ["Si", 0.5044, 0.5008, 0.9988], ["Si", 0.677, 0.8349, 0.9982], ["Si", 0.5017, 0.0004, 0.0065], ["Si", 0.6661, 0.3351, 0.0003], ["Si", 0.8362, 0.6664, 0.001], ["Si", 0.8394, 0.1678, 0.9988], ["C", 0.1672, 0.6661, 0.0128], ["C", 0.332, 0.9979, 0.0124], ["C", 0.1692, 0.1682, 0.0136], ["C", 0.3361, 0.5011, 0.0129], ["C", 0.5052, 0.8338, 0.012], ["C", 0.5011, 0.3336, 0.0142], ["C", 0.6692, 0.6677, 0.0134], ["C", 0.836, 0.9999, 0.0138], ["C", 0.6694, 0.1682, 0.0131], ["C", 0.8335, 0.4992, 0.014], ["C", 0.0018, 0.8326, 0.0144], ["C", 0.0007, 0.334, 0.0145], ["Si", 0.1661, 0.6658, 0.0543], ["Si", 0.3322, 0.9994, 0.0552], ["Si", 0.1671, 0.1676, 0.0547], ["Si", 0.3333, 0.4998, 0.0543], ["Si", 0.5012, 0.8328, 0.055], ["Si", 0.4999, 0.334, 0.0549], ["Si", 0.6673, 0.6671, 0.0547], ["Si", 0.8339, 0.9998, 0.0547], ["Si", 0.6677, 0.1674, 0.0554], ["Si", 0.8332, 0.5, 0.055], ["Si", 1.0, 0.8327, 0.0551], ["Si", 0.0004, 0.3333, 0.055], ["C", 0.1667, 0.5, 0.0688], ["C", 0.3333, 0.8333, 0.0688], ["C", 0.1667, 1.0, 0.0688], ["C", 0.3333, 0.3333, 0.0688], ["C", 0.5, 0.6667, 0.0688], ["C", 0.5, 0.1667, 0.0688], ["C", 0.6667, 0.5, 0.0688], ["C", 0.8333, 0.8333, 0.0688], ["C", 0.6667, 1.0, 0.0688], ["C", 0.8333, 0.3333, 0.0688], ["C", 0.0, 0.6667, 0.0688], ["C", 0.0, 0.1667, 0.0688], ["Si", 0.1667, 0.5, 0.1102], ["Si", 0.3333, 0.8333, 0.1102], ["Si", 0.1667, 1.0, 0.1102], ["Si", 0.3333, 0.3333, 0.1102], ["Si", 0.5, 0.6667, 0.1102], ["Si", 0.5, 0.1667, 0.1102], ["Si", 0.6667, 0.5, 0.1102], ["Si", 0.8333, 0.8333, 0.1102], ["Si", 0.6667, 1.0, 0.1102], ["Si", 0.8333, 0.3333, 0.1102], ["Si", 0.0, 0.6667, 0.1102], ["Si", 0.0, 0.1667, 0.1102], ["C", 0.1667, 0.6667, 0.124], ["C", 0.3333, 0.0, 0.124], ["C", 0.1667, 0.1667, 0.124], ["C", 0.3333, 0.5, 0.124], ["C", 0.5, 0.8333, 0.124], ["C", 0.5, 0.3333, 0.124], ["C", 0.6667, 0.6667, 0.124], ["C", 0.8333, 0.0, 0.124], ["C", 0.6667, 0.1667, 0.124], ["C", 0.8333, 0.5, 0.124], ["C", 0.0, 0.8333, 0.124], ["C", 0.0, 0.3333, 0.124], ["Si", 0.1667, 0.6667, 0.1653], ["Si", 0.3333, 0.0, 0.1653], ["Si", 0.1667, 0.1667, 0.1653], ["Si", 0.3333, 0.5, 0.1653], ["Si", 0.5, 0.8333, 0.1653], ["Si", 0.5, 0.3333, 0.1653], ["Si", 0.6667, 0.6667, 0.1653], ["Si", 0.8333, 0.0, 0.1653], ["Si", 0.6667, 0.1667, 0.1653], ["Si", 0.8333, 0.5, 0.1653], ["Si", 0.0, 0.8333, 0.1653], ["Si", 0.0, 0.3333, 0.1653], ["C", 1.0, 0.5, 0.1789], ["C", 0.1667, 0.8333, 0.1789], ["C", 0.0, 0.0, 0.1789], ["C", 0.1667, 0.3333, 0.1789], ["C", 0.3333, 0.6667, 0.1789], ["C", 0.3333, 0.1667, 0.1789], ["C", 0.5, 0.5, 0.1789], ["C", 0.6667, 0.8333, 0.1789], ["C", 0.5, 1.0, 0.1789], ["C", 0.6667, 0.3333, 0.1789], ["C", 0.8333, 0.6667, 0.1789], ["C", 0.8333, 0.1667, 0.1789], ["Si", 1.0, 0.5, 0.2204], ["Si", 0.1667, 0.8333, 0.2204], ["Si", 0.0, 0.0, 0.2204], ["Si", 0.1667, 0.3333, 0.2204], ["Si", 0.3333, 0.6667, 0.2204], ["Si", 0.3333, 0.1667, 0.2204], ["Si", 0.5, 0.5, 0.2204], ["Si", 0.6667, 0.8333, 0.2204], ["Si", 0.5, 1.0, 0.2204], ["Si", 0.6667, 0.3333, 0.2204], ["Si", 0.8333, 0.6667, 0.2204], ["Si", 0.8333, 0.1667, 0.2204], ["C", 0.1667, 0.6667, 0.2342], ["C", 0.3333, 0.0, 0.2342], ["C", 0.1667, 0.1667, 0.2342], ["C", 0.3333, 0.5, 0.2342], ["C", 0.5, 0.8333, 0.2342], ["C", 0.5, 0.3333, 0.2342], ["C", 0.6667, 0.6667, 0.2342], ["C", 0.8333, 0.0, 0.2342], ["C", 0.6667, 0.1667, 0.2342], ["C", 0.8333, 0.5, 0.2342], ["C", 0.0, 0.8333, 0.2342], ["C", 0.0, 0.3333, 0.2342], ["H", 0.1667, 0.6667, 0.2576], ["H", 0.3333, 0.0, 0.2576], ["H", 0.1667, 0.1667, 0.2576], ["H", 0.3333, 0.5, 0.2576], ["H", 0.5, 0.8333, 0.2576], ["H", 0.5, 0.3333, 0.2576], ["H", 0.6667, 0.6667, 0.2576], ["H", 0.8333, 0.0, 0.2576], ["H", 0.6667, 0.1667, 0.2576], ["H", 0.8333, 0.5, 0.2576], ["H", 0.0, 0.8333, 0.2576], ["H", 0.0, 0.3333, 0.2576], ["In", 0.7376, 0.8439, 0.7142], ["O", 0.4371, 0.3478, 0.6897], ["In", 0.3312, 0.8902, 0.8254], ["O", 0.98, 0.0184, 0.7979], ["In", 0.3661, 0.6948, 0.7196], ["O", 0.808, 0.9821, 0.7523], ["O", 0.4877, 0.1645, 0.8025], ["O", 0.8753, 0.7955, 0.9181], ["O", 0.5069, 0.5862, 0.7907], ["O", 0.0189, 0.4912, 0.8643], ["O", 0.1425, 0.4603, 0.9174], ["O", 0.9985, 0.0011, 0.6368], ["Al", 0.645, 0.6174, 0.8229], ["O", 0.558, 0.6605, 0.9118], ["O", 0.9413, 0.9057, 0.6967], ["Al", 0.1409, 0.5955, 0.8958], ["In", 0.5779, 0.4966, 0.8821], ["Al", 0.8685, 0.0171, 0.9487], ["O", 0.4664, 0.4945, 0.6377], ["Al", 0.4752, 0.3167, 0.9433], ["O", 0.7278, 0.438, 0.6859], ["O", 0.3217, 0.6642, 0.879], ["O", 0.77, 0.6518, 0.8548], ["O", 0.627, 0.4453, 0.813], ["O", 0.7674, 0.1671, 0.7973], ["Al", 0.9969, 0.3452, 0.9444], ["O", 0.8192, 0.1522, 0.6359], ["Al", 0.9954, 0.7553, 0.9397], ["O", 0.1743, 0.2471, 0.6881], ["O", 0.6524, 0.3305, 0.9645], ["O", 0.6502, 0.5309, 0.7377], ["N", 0.5203, 0.8888, 0.8144], ["Al", 0.5234, 0.173, 0.8793], ["Al", 0.3979, 0.0303, 0.7247], ["O", 0.1435, 0.8235, 0.9632], ["O", 0.7825, 0.036, 0.6914], ["Al", 0.0625, 0.5644, 0.8278], ["N", 0.5496, 0.738, 0.7403], ["O", 0.9813, 0.4822, 0.9642], ["O", 0.5489, 0.0361, 0.7512], ["Al", 0.9777, 0.1205, 0.7662], ["O", 0.6451, 0.8242, 0.6355], ["O", 0.3958, 0.1813, 0.746], ["O", 0.338, 0.1953, 0.6371], ["Al", 0.8806, 0.314, 0.8757], ["O", 0.1978, 0.3393, 0.8619], ["N", 0.5425, 0.095, 0.6951], ["Al", 0.9102, 0.3303, 0.7785], ["O", 0.944, 0.268, 0.7405], ["O", 0.3447, 0.6786, 0.9632], ["O", 0.452, 0.7741, 0.6781], ["Al", 0.3034, 0.5243, 0.8528], ["O", 0.1565, 0.3443, 0.9641], ["Al", 0.0365, 0.4218, 0.7155], ["O", 0.6833, 0.9096, 0.8751], ["O", 0.0036, 0.9953, 0.9652], ["Al", 0.5116, 0.6706, 0.6559], ["O", 0.3392, 0.6501, 0.6333], ["In", 0.9939, 0.8234, 0.6607], ["In", 0.1702, 0.1951, 0.8974], ["Al", 0.5278, 0.7359, 0.8797], ["O", 0.0645, 0.7043, 0.9066], ["O", 0.7006, 0.2441, 0.8639], ["O", 0.9965, 0.5069, 0.6365], ["O", 0.2217, 0.551, 0.8207], ["In", 0.2792, 0.4277, 0.7901], ["In", 0.3463, 0.5158, 0.9394], ["Al", 0.3251, 0.1341, 0.7817], ["O", 0.7077, 0.8386, 0.9616], ["O", 0.364, 0.3418, 0.9149], ["O", 0.1174, 0.1243, 0.7436], ["O", 0.6895, 0.3327, 0.635], ["Al", 0.4704, 0.2956, 0.8245], ["O", 0.6187, 0.652, 0.6847], ["Al", 0.6932, 0.6618, 0.9396], ["In", 0.6098, 0.9841, 0.6632], ["In", 0.7659, 0.5112, 0.7765], ["O", 0.344, 0.1765, 0.9643], ["O", 0.2002, 0.531, 0.6957], ["O", 0.8657, 0.3374, 0.9136], ["In", 0.6082, 0.8803, 0.7757], ["O", 0.2859, 0.8323, 0.7285], ["O", 0.1656, 0.3256, 0.6357], ["Al", 0.0779, 0.9681, 0.7232], ["O", 0.488, 0.0198, 0.6336], ["Al", 0.288, 0.2437, 0.7209], ["O", 0.7946, 0.7038, 0.7942], ["O", 0.742, 0.3211, 0.7591], ["Al", 0.6185, 0.4983, 0.6992], ["N", 0.5209, 0.5029, 0.9613], ["O", 0.4656, 0.2839, 0.8623], ["O", 0.0219, 0.8132, 0.7457], ["Al", 0.3054, 0.3249, 0.6585], ["O", 0.1679, 0.8276, 0.6358], ["O", 0.0512, 0.2888, 0.7887], ["In", 0.9639, 0.7814, 0.8754], ["O", 0.9467, 0.1026, 0.9142], ["O", 0.9109, 0.3385, 0.6859], ["Al", 0.8733, 0.0173, 0.8807], ["Al", 0.7252, 0.3546, 0.929], ["O", 0.9385, 0.4853, 0.7991], ["O", 0.2464, 0.0423, 0.7054], ["Al", 0.0939, 0.7188, 0.727], ["In", 0.1969, 0.6698, 0.6613], ["O", 0.8953, 0.1688, 0.8584], ["In", 0.5084, 0.2126, 0.6644], ["N", 0.8529, 0.1694, 0.9623], ["N", 0.0385, 0.0089, 0.8674], ["O", 0.5455, 0.2244, 0.9162], ["In", 0.6675, 0.0547, 0.8411], ["O", 0.4365, 0.0036, 0.8629], ["O", 0.0412, 0.5482, 0.7404], ["O", 0.8392, 0.6654, 0.9647], ["O", 0.1003, 0.747, 0.8323], ["O", 0.0532, 0.6998, 0.6885], ["Al", 0.5178, 0.5626, 0.7531], ["Al", 0.842, 0.4245, 0.661], ["In", 0.9764, 0.1597, 0.6659], ["In", 0.0123, 0.8425, 0.7951], ["O", 0.2325, 0.9504, 0.7909], ["O", 0.8349, 0.6587, 0.6362], ["N", 0.5005, 0.5956, 0.8511], ["In", 0.7356, 0.18, 0.7196], ["Al", 0.6176, 0.1621, 0.7799], ["O", 0.3411, 0.4181, 0.7429], ["In", 0.0944, 0.1635, 0.8314], ["O", 0.6999, 0.5028, 0.918], ["N", 0.2976, 0.2529, 0.8068]]}, "definitions": "The barrier for holes is the channel's valence edge less the insulator's, and that for electrons is the insulator's conduction edge less the channel's. By our own rule, the glass's valence edge passes over one filled level for every 20 anions, which in oxides usually puts it 0.2 to 0.7 eV under the highest, and with nitrogen can put it further. Its conduction edge passes over up to as many empty levels that are spread over fewer than ten atoms.", "run_times": ["r²SCAN and HSE06 on the channel's crystal (8 atoms): 8 s on 16 vCPUs (Intel Xeon).", "melt, quench and vibrations of the glass with PET-MAD, 6 runs (122 atoms): 2,618 to 3,286 s each on 4 vCPUs (AMD EPYC).", "r²SCAN relaxation of the glass in the DFT code, 6 runs (122 atoms): 115 to 211 s each on 16 vCPUs (AMD EPYC, Intel Xeon).", "levels of the glass in the DFT code, once with HSE06 and twice with dielectric-dependent PBE0, 6 runs (122 atoms): 217 to 727 s each on 16 vCPUs (AMD EPYC, Intel Xeon).", "melt and quench of the insulator on the channel with PET-MAD, 10 runs (296 atoms): 1,375 to 2,156 s each on 16 vCPUs (AMD EPYC).", "r²SCAN relaxation of the stack in the DFT code, 10 runs (392 atoms): 170 to 705 s each on 16 vCPUs (AMD EPYC, Intel Xeon)."]}